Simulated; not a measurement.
{"title": "H₂O breaking the Si–O back bond of (*O)₃SiF, with a second H₂O as the proton's relay, on amorphous SiO₂ with 4.1 OH per nm², at site 1", "sort": "cleavage of a back bond", "process": "chemical etching, by neutral molecules or atoms in a vacuum, with no ions, light or solvent", "equation": "(*O)₃SiF + H₂O(g) + H₂O(g) → (*O)₂SiF(OH) + *OH + H₂O(g)", "notation": "A star marks an atom that is bound to the rest of the solid, a dot a dangling bond, and (g) one molecule or atom in the gas.", "surface": "amorphous SiO₂ with 4.1 OH per nm². On the reacting Si atom, F took the place of OH. The values are those of this slab's site 1 alone, and a glass's other sites can differ widely, even with the same formula.", "molecules": ["H₂O, water"], "series": [{"series": "A molecule breaks one of a surface atom's bonds (the proton's relay: H₂O; the surface: amorphous SiO₂ with 4.1 OH per nm²; the site: 1; the bond: to *O (a back bond); the atom's end groups: F; the atom's bonds to the solid: 3)", "what_changes": "the etchant", "here": "H₂O"}, {"series": "A molecule breaks one of a surface atom's bonds (the etchant: H₂O; the surface: amorphous SiO₂ with 4.1 OH per nm²; the site: 1; the bond: to *O (a back bond); the atom's end groups: F; the atom's bonds to the solid: 3)", "what_changes": "the proton's relay", "here": "H₂O"}, {"series": "A molecule breaks one of a surface atom's bonds (the etchant: H₂O; the proton's relay: H₂O; the surface: amorphous SiO₂ with 4.1 OH per nm²; the site: 1; the bond: to *O (a back bond); the atom's bonds to the solid: 3)", "what_changes": "the atom's end groups", "here": "F"}, {"series": "A molecule breaks one of a surface atom's bonds (the etchant: H₂O; the proton's relay: H₂O; the atom's end groups: F; the atom's bonds to the solid: 3; the kind of bond: one to the solid)", "what_changes": "the surface and its site", "here": "amorphous SiO₂ with 4.1 OH per nm²; site 1; (*O)₃SiF; bond to *O (a back bond)"}, {"series": "A molecule breaks one of a surface atom's bonds (the etchant: H₂O; the proton's relay: H₂O; the surface: amorphous SiO₂ with 4.1 OH per nm²; the site: 1; the atom's end groups at first: F; the kind of bond: one to the solid; the earlier steps' gas: HF)", "what_changes": "the number of earlier steps on that atom", "here": "0, (*O)₃SiF, bond to *O (a back bond)"}], "method": {"slab": "The slab was cut from a glass that the learned potential PET-MAD-S 1.6 quenched from the melt, and that r²SCAN+rVV10 relaxed to zero stress. Its lower part is held, and the cut bonds there are capped with H or OH. That potential chose which silanols to condense, and annealed the top, and r²SCAN+rVV10 then chose among several forms. For this record DFT relaxed all but the 34 held atoms of the slab's 100 (Si₂₉H₁₁O₅₉F), in a periodic cell of 12.05 by 12.04 Å at 91° (1.45 nm²) that is 25 Å high. The cell's sides and the held atoms' places were set beforehand, with our DFT code, another plane-wave PAW code.", "dft": "Plane-wave PAW DFT in VASP 6.6.1, with a cutoff of 500 eV, the Γ point alone, Gaussian smearing of 0.01 eV and a dipole correction. Each gas is one molecule in a box, at the same cutoff. The PAW datasets are VASP's F_GW_new, H_GW, O_GW_new and Si, whose projectors are applied in real space on slabs. Structures were converged on r²SCAN+rVV10's own forces, to 0.03 eV/Å unless a doubt says otherwise, by our optimiser, in which a learned potential only chooses the next point. Each energy is then a single point from a fresh start, with its total moment held at a whole number. Where a closed shell on a slab had orbitals that polarise easily, or a narrow gap, a start with opposed moments was tried too, and a triplet if that won, if the gap was narrow or, in r²SCAN+rVV10, if one atom had filled and empty levels close together. A molecule with a small gap was tried at other total moments. Other methods began from r²SCAN+rVV10's moments, and on a slab kept an open shell's total. The lowest state is given, and that search can miss a lower one. The values in HSE06-D3(BJ), rev-vdW-DF2 and RPBE are such single points on r²SCAN+rVV10's structures, and not those methods' own minima or saddles. RPBE has no dispersion term, so can put a state that dispersion binds, as it does a large adsorbed molecule, far too high. Short launches in RPBE start each run, seed its spins, and print the charges of r²SCAN+rVV10's orbitals, which they then hold still. Their energies and forces, of which VASP can warn, aren't used. HSE06's exact exchange is on VASP's coarser grid (PRECFOCK = Fast), which by an estimate puts about 1% of such cases off by 0.02 to 0.05 eV, or over 10% of a small value.", "search": "Paths were searched with the potential PET-MAD (PET-MAD-S 1.6, learned from r²SCAN without spin), with D3(BJ) added. From 3 choices of reacting atoms it relaxed 230 poses with the bonds half made, tried to climb from 35 of them to saddles, and drove the bonds from 16 other starts, and found 16 paths, repeats included. 7 of the lowest paths were then tried in DFT. The record gives one that runs downhill from the gas if there is one, and otherwise the lowest, preferring those without side reactions. Each saddle has a negative curvature in DFT, and was followed down on both sides. A lower path, or another reaction altogether, may exist. Any barrier between the gas and the path's start wasn't searched for in DFT. Beside those counts, a second search from 40 new starts, with another learned potential, offered DFT two further paths. The path that is given came from it. The lowest product was also sought by a second search, from new starts. Adsorbed forms were then sought again, by 236 relaxations on PET-MAD, this time also keeping those in which a proton passes to a base. DFT relaxed none of the new forms.", "clusters": "A value “on a cluster” is the slab's in HSE06-D3(BJ), plus the named method's less HSE06-D3(BJ)'s on H11FO6Si3, which is cut from each structure around the reacting atoms, with H on its 6 cut bonds. A gas is its own cluster. Those runs are PySCF's, all-electron and scalar-relativistic (X2C), with density fitting and no counterpoise correction. The functionals are in x2c-TZVPPall with added diffuse functions, and the VV10 and rVV10 terms are evaluated on densities that were converged without them. CCSD(T) is on restricted Hartree–Fock orbitals in x2c-TZVPPall, with a frozen core, and without the empty natural orbitals that MP2 and HSE06 hardly fill. MP2 adds those orbitals and the step to x2c-QZVPPall with diffuse functions, without extrapolating. Whatever the cluster leaves out, such as most of a molecule's binding by dispersion, stays the hybrid's. As a test of the cut, the change from r²SCAN+rVV10 to HSE06-D3(BJ) in the barrier differs by 0.14 eV between cluster and slab, or 17% of that value. In six steps of deposition, ωB97M-V's values on a cluster lay a mean 0.07 eV (6%) from its values on the whole slab in our DFT code, mostly binding more, and 0.19 eV (25%) for one adsorption.", "zero_point_terms": "They are harmonic, from the vibrations of 12 atoms at and around the reacting bonds, with all the others held. DFT's are from central differences of 0.03 Å, which soften the turning of an X–H, so that a free H₂'s or HF's reads up to about 200i cm⁻¹. "}, "known_errors": ["Where 17 saddles from the same search were set against experiments, mostly for small molecules on silicon and metals, r²SCAN+rVV10's energy from the gas was off by 0.38 eV on average (70% of their mean size), and too low in 16. Against seven measured activation energies of eliminations from silanes, halodisilanes and germanes in the gas, r²SCAN+rVV10 with zero-point terms was off by 0.18 eV on average (8%), and missed our mark on the changes between like reactions (0.28 eV off, or about 100% of their mean size). On those molecules ωB97M-V (7%) and CCSD(T) (5%) met our marks. The highest step of one atom's removal didn't predict the measured activation energies of eight whole etches of Si and SiO₂, and missed our mark. Three of those, all by halogens or their atoms, had a stage for which no path to a stable product was found, and the other five were off by 0.8 eV on average (about 80%). These checks, and any counts of repeated searches, are from calculations in our DFT code, another code. The quickest 26 of 28 steps that were searched afresh in both codes had the same sort of outcome, though in one a search found only a part of the path. Their r²SCAN+rVV10 barriers and other energies differed by a mean 0.018 eV (under 2%), and by at most 0.05 eV but for two reaction energies (0.13 and 0.28 eV), whose searches probably found different products. The other 2 weren't compared.", "In a random 44 steps with a whole barrier, a harder search from another seed moved that by a mean 0.04 eV (3%), and lowered no highest saddle by over 0.05 eV, but in two it found only a barrier 0.3 or 0.5 eV (5 or 48%) higher. Of eight with a partial or stray path, it lowered one by 1.05 eV (75% of those barriers' mean). Of 11 with no barrier, it gave a saddle in one. ", "Energies are electronic ones, extrapolated to no smearing, with no zero-point, thermal or entropy terms and no spin–orbit coupling. They hold for this slab and coverage, and the slab's size wasn't varied for this case.", "A lower adsorbed form may still lie nearby. "], "doubts": ["This is one patch of 1.5 nm² of one glass, whose sites differ from each other and from other patches'. It has strained small rings, and hollows about 5 Å deep.", "Some of these results are doubtful; see the notes after them."], "reacting_bonds": {"mechanism_searched": "The reacting Si atom gains OH, and the O atom from which it parts gains H. The proton goes by way of a second H₂O, which takes it and gives up one of its own.", "site_and_mechanism": "by a relay", "bonds_to_form": ["Si74–O101", "O104–H102", "O78–H105"], "bonds_to_break": ["O101–H102", "O104–H105", "Si74–O78"]}, "outcome": "Two saddles were found on the path.", "values": [{"quantity": "barrier", "definition": "The energy of saddle 1 less that of the adsorbed complex. It's the path's largest rise from a minimum to a later saddle. The path itself starts 0.65 eV above the latter, and no barrier between those two was calculated.", "eV": {"r²SCAN+rVV10": 0.85, "CCSD(T) on a cluster": 1.1, "HSE06-D3(BJ)": 0.9, "rev-vdW-DF2": 0.77, "RPBE": 0.9, "ωB97M-V on a cluster": 0.95}, "agreement": "The slab's 3 methods with dispersion span 0.13 eV, or 15% of r²SCAN+rVV10's value.", "zero_point_term_to_add_eV": {"r²SCAN+rVV10": 0.0}}, {"quantity": "saddle's energy from the gas", "definition": "The energy of saddle 1 less that of the reactants apart. It's negative where the saddle lies below the gas's level.", "eV": {"r²SCAN+rVV10": -0.42, "CCSD(T) on a cluster": -0.01, "HSE06-D3(BJ)": -0.25, "rev-vdW-DF2": -0.4, "RPBE": 0.45, "ωB97M-V on a cluster": -0.18}, "agreement": "The slab's 3 methods with dispersion agree on the sign, and span 0.17 eV, or 40% of r²SCAN+rVV10's value. RPBE, without dispersion, has the opposite sign to r²SCAN+rVV10.", "zero_point_term_to_add_eV": {"r²SCAN+rVV10": 0.17}}, {"quantity": "reverse barrier", "definition": "The energy of saddle 1 less that of the path's end. It's the largest such rise on the way back from the path's end.", "eV": {"r²SCAN+rVV10": 1.48, "CCSD(T) on a cluster": 1.72, "HSE06-D3(BJ)": 1.61, "rev-vdW-DF2": 1.42, "RPBE": 1.85, "ωB97M-V on a cluster": 1.61}, "agreement": "The slab's 3 methods with dispersion span 0.19 eV, or 13% of r²SCAN+rVV10's value.", "zero_point_term_to_add_eV": {"r²SCAN+rVV10": -0.03}}, {"quantity": "adsorption energy", "definition": "The energy of the adsorbed complex less that of the reactants apart. It's negative where the gas binds, before it reacts. Only places near the reacting sites were searched.", "eV": {"r²SCAN+rVV10": -1.27, "CCSD(T) on a cluster": -1.11, "HSE06-D3(BJ)": -1.15, "rev-vdW-DF2": -1.17, "RPBE": -0.44, "ωB97M-V on a cluster": -1.13}, "agreement": "The slab's 3 methods with dispersion agree on the sign, and span 0.12 eV, or 9% of r²SCAN+rVV10's value. RPBE, without dispersion, has the same sign as r²SCAN+rVV10.", "zero_point_term_to_add_eV": {"r²SCAN+rVV10": 0.17}}, {"quantity": "reaction energy", "definition": "The energy of the products apart less that of the reactants apart. It's negative where the step releases energy. The surface after was relaxed from this path's end, and may not be in its lowest form.", "eV": {"r²SCAN+rVV10": -1.34, "CCSD(T) on a cluster": -1.28, "HSE06-D3(BJ)": -1.34, "rev-vdW-DF2": -1.28, "RPBE": -1.06, "ωB97M-V on a cluster": -1.31}, "agreement": "The slab's 3 methods with dispersion agree on the sign, and span 0.06 eV, or 4% of r²SCAN+rVV10's value. RPBE, without dispersion, has the same sign as r²SCAN+rVV10.", "zero_point_term_to_add_eV": {"r²SCAN+rVV10": 0.11}}, {"quantity": "reaction energy before anything leaves", "definition": "The energy of the path's end less that of the reactants apart.", "eV": {"r²SCAN+rVV10": -1.9, "CCSD(T) on a cluster": -1.74, "HSE06-D3(BJ)": -1.86, "rev-vdW-DF2": -1.82, "RPBE": -1.4, "ωB97M-V on a cluster": -1.79}, "agreement": "The slab's 3 methods with dispersion agree on the sign, and span 0.08 eV, or 4% of r²SCAN+rVV10's value. RPBE, without dispersion, has the same sign as r²SCAN+rVV10.", "zero_point_term_to_add_eV": {"r²SCAN+rVV10": 0.21}}, {"quantity": "desorption energy of what leaves", "definition": "The energy of the products apart less that of the path's end. It includes the surface's relaxation afterwards, and no barrier to it was searched for.", "eV": {"r²SCAN+rVV10": 0.56, "CCSD(T) on a cluster": 0.46, "HSE06-D3(BJ)": 0.52, "rev-vdW-DF2": 0.54, "RPBE": 0.33, "ωB97M-V on a cluster": 0.48}, "agreement": "The slab's 3 methods with dispersion agree on the sign, and span 0.04 eV, or 7% of r²SCAN+rVV10's value. RPBE, without dispersion, has the same sign as r²SCAN+rVV10.", "zero_point_term_to_add_eV": {"r²SCAN+rVV10": -0.1}}], "rate_constants": {"about": "log₁₀ of rates in s⁻¹ over one saddle at one site, by harmonic transition-state theory. Each takes its method's energies, and r²SCAN+rVV10's quantum vibrations of the atoms that the zero-point terms cover, with those under 50 cm⁻¹ raised to that. The spread is that of the methods with dispersion. It isn't the whole error, since tunnelling, other paths, anharmonic motion and the other atoms' entropy are left out. None is given where a barrier is too low for the theory, or from a molecule that the method binds by under 3kT. They haven't been checked against measurements, and aren't rates of growth or etching.", "tables": [{"of": "From the adsorbed complex over saddle 1. The molecule can desorb instead, so this doesn't rank gases by how readily they react.", "rates": [{"celsius": 25, "log10_per_second": {"r²SCAN+rVV10": -3.6, "CCSD(T) on a cluster": -7.7, "HSE06-D3(BJ)": -4.3, "rev-vdW-DF2": -2.2, "RPBE": -4.3, "ωB97M-V on a cluster": -5.2}, "spread_in_decades": 5.5}, {"celsius": 250, "log10_per_second": {"r²SCAN+rVV10": 2.0, "CCSD(T) on a cluster": -0.4, "HSE06-D3(BJ)": 1.6, "rev-vdW-DF2": 2.8, "RPBE": 1.6, "ωB97M-V on a cluster": 1.1}, "spread_in_decades": 3.2}, {"celsius": 600, "log10_per_second": {"r²SCAN+rVV10": 4.8, "CCSD(T) on a cluster": 3.4, "HSE06-D3(BJ)": 4.5, "rev-vdW-DF2": 5.3, "RPBE": 4.6, "ωB97M-V on a cluster": 4.3}, "spread_in_decades": 1.9}]}, {"of": "Backwards from the path's end over saddle 1. The molecule can desorb instead, so this doesn't rank gases by how readily they react.", "rates": [{"celsius": 25, "log10_per_second": {"r²SCAN+rVV10": -13.0, "CCSD(T) on a cluster": -17.1, "HSE06-D3(BJ)": -15.2, "rev-vdW-DF2": -12.0, "RPBE": -19.2, "ωB97M-V on a cluster": -15.2}, "spread_in_decades": 5.1}, {"celsius": 250, "log10_per_second": {"r²SCAN+rVV10": -2.8, "CCSD(T) on a cluster": -5.1, "HSE06-D3(BJ)": -4.0, "rev-vdW-DF2": -2.2, "RPBE": -6.3, "ωB97M-V on a cluster": -4.0}, "spread_in_decades": 2.9}, {"celsius": 600, "log10_per_second": {"r²SCAN+rVV10": 2.6, "CCSD(T) on a cluster": 1.2, "HSE06-D3(BJ)": 1.8, "rev-vdW-DF2": 2.9, "RPBE": 0.4, "ωB97M-V on a cluster": 1.8}, "spread_in_decades": 1.7}]}]}, "notes": ["A separate search over sites and conformers found no product of this equation alone that lies more than 0.05 eV below this path's."], "states": {"about": "All of these are r²SCAN+rVV10's, unless a key names another method. An atom's number is its place in the cell, and a bonded neighbour is any atom within about 1.3 times the sum of the covalent radii, which at a saddle can be a mere contact. Energies count from the surface before the step, with any arriving gas far away. An imaginary wavenumber is from DFT's curvature along a direction that the optimiser's model gave, so its size is roughly a lower limit. Stiff vibrations are the harmonic ones above 1300 cm⁻¹, of the atoms around the reacting bonds alone. A slab's gap and edges are those of the whole thin slab at its k-points, surface states and underside included, so they aren't the material's own. Where a molecule has no bound empty level, its LUMO is a state of its box. The dipole is the whole cell's, and is positive where its positive end is on top. Bader's charges are from VASP's smooth valence density, in basins that critic2 found, and in tests lay up to 0.23 e from those of our DFT code (about 6% of Si's, and 10% of H's). ", "in_order": [{"state": "the surface before the step", "is": "a minimum", "lengths_Å": {"Si74–O78": 1.61}, "bonded_neighbours_Å": {"Si74": "F100 1.58, O77 1.60, O78 1.61, O63 1.63", "O78": "Si74 1.61, Si71 1.63"}, "bader_charges_e": {"Si74": 3.26, "O78": -1.64}, "gap_eV": {"r²SCAN+rVV10": 6.19, "HSE06-D3(BJ)": 7.32}, "band_edges_from_the_vacuum_eV": {"r²SCAN+rVV10": {"highest_filled": -8.21, "lowest_empty": -2.02}, "HSE06-D3(BJ)": {"highest_filled": -9.17, "lowest_empty": -1.84}}, "dipole_e_Å": -0.59, "angles_deg": {"Si74–O78–Si71": 154}}, {"state": "the first arriving gas", "is": "a molecule of H₂O", "lengths_Å": {"O101–H102": 0.96}, "stiff_vibrations_per_cm": [1629, 3778, 3882], "bonded_neighbours_Å": {"O101": "H102 0.96, H103 0.96", "H102": "O101 0.96"}, "bader_charges_e": {"O101": -1.25, "H102": 0.62}, "homo_lumo_gap_eV": {"r²SCAN+rVV10": 7.19, "HSE06-D3(BJ)": 7.95}}, {"state": "the second arriving gas", "is": "a molecule of H₂O", "lengths_Å": {"O104–H105": 0.96}, "stiff_vibrations_per_cm": [1629, 3778, 3882], "bonded_neighbours_Å": {"O104": "H105 0.96, H106 0.96", "H105": "O104 0.96"}, "bader_charges_e": {"O104": -1.25, "H105": 0.62}, "homo_lumo_gap_eV": {"r²SCAN+rVV10": 7.19, "HSE06-D3(BJ)": 7.95}}, {"state": "the adsorbed complex", "is": "a minimum off the path, the lowest that was found with the gas whole, which may lie at another site", "energy_eV": -1.27, "lengths_Å": {"O104–H102": 3.01, "O101–H102": 0.96, "O104–H105": 0.96, "O101–H99": 1.65, "H106–O94": 2.05}, "stiff_vibrations_per_cm": [1621, 1666, 3432, 3656, 3796, 3804], "bonded_neighbours_Å": {"O94": "H95 0.96, Si72 1.63", "H99": "O98 1.00", "O101": "H102 0.96, H103 0.98", "H102": "O101 0.96", "O104": "H105 0.96, H106 0.97", "H105": "O104 0.96", "H106": "O104 0.97"}, "bader_charges_e": {"O94": -1.46, "H99": 0.71, "O101": -1.31, "H102": 0.63, "O104": -1.31, "H105": 0.64, "H106": 0.68, "sum over the atoms from the gas": 0.03}, "gap_eV": {"r²SCAN+rVV10": 6.04, "HSE06-D3(BJ)": 7.26}, "dipole_e_Å": -0.63}, {"state": "the path's start", "is": "a minimum", "energy_eV": -0.62, "lengths_Å": {"Si74–O101": 1.76, "O104–H102": 1.41, "O78–H105": 3.38, "O101–H102": 1.06, "O104–H105": 0.98, "Si74–O78": 1.79}}, {"state": "saddle 1", "is": "a saddle", "energy_eV": -0.42, "lengths_Å": {"Si74–O101": 1.68, "O104–H102": 1.11, "O78–H105": 3.02, "O101–H102": 1.31, "O104–H105": 1.02, "Si74–O78": 2.28}, "angles_deg": {"H102–O101–Si74": 143, "O78–Si74–O101": 78, "O101–H102–O104": 173, "H105–O104–H102": 106, "O104–H105–O78": 102, "Si74–O78–H105": 103}, "stiff_vibrations_per_cm": [1362, 1484, 1720, 1799, 2818, 3175, 3274], "bonded_neighbours_Å": {"Si74": "O77 1.61, O63 1.63, O101 1.68, O78 2.28, F100 1.64", "O78": "Si71 1.58, Si74 2.28", "O101": "H103 1.00, Si74 1.68", "H102": "O104 1.11", "O104": "H106 0.99, H105 1.02, H102 1.11", "H105": "O104 1.02"}, "bader_charges_e": {"Si74": 3.25, "O78": -1.56, "O101": -1.47, "H102": 0.69, "O104": -1.37, "H105": 0.72}, "gap_eV": {"r²SCAN+rVV10": 5.6, "HSE06-D3(BJ)": 6.61}, "dipole_e_Å": -0.14}, {"state": "intermediate 1", "is": "a minimum", "energy_eV": -0.93, "lengths_Å": {"Si74–O101": 1.65, "O104–H102": 1.05, "O78–H105": 2.66, "O101–H102": 1.5, "O104–H105": 1.02, "Si74–O78": 3.57}, "other_bonds_since_the_reactants": "O78–H91 formed, and O90–H91 parted"}, {"state": "saddle 2", "is": "a saddle", "energy_eV": -0.81, "lengths_Å": {"Si74–O101": 1.66, "O104–H102": 1.16, "O78–H105": 2.07, "O101–H102": 1.25, "O104–H105": 0.98, "Si74–O78": 3.78}, "angles_deg": {"H102–O101–Si74": 139, "O78–Si74–O101": 63, "O101–H102–O104": 170, "H105–O104–H102": 107, "O104–H105–O78": 133, "Si74–O78–H105": 85}, "stiff_vibrations_per_cm": [1331, 1630, 1763, 2728, 3445, 3551], "bonded_neighbours_Å": {"Si74": "F100 1.58, O77 1.58, O63 1.61, O101 1.66", "O78": "H91 1.05, Si71 1.60", "O101": "H103 1.02, H102 1.25, Si74 1.66", "H102": "O104 1.16, O101 1.25", "O104": "H105 0.98, H106 0.98, H102 1.16", "H105": "O104 0.98"}, "bader_charges_e": {"Si74": 3.26, "O78": -1.53, "O101": -1.49, "H102": 0.69, "O104": -1.34, "H105": 0.72}, "gap_eV": {"r²SCAN+rVV10": 5.32, "HSE06-D3(BJ)": 6.3}, "dipole_e_Å": -0.01, "other_bonds_since_the_reactants": "O78–H91 formed, and O90–H91 parted"}, {"state": "the path's end", "is": "a minimum", "energy_eV": -1.9, "lengths_Å": {"Si74–O101": 1.61, "O104–H102": 0.98, "O78–H105": 1.0, "O101–H102": 1.9, "O104–H105": 1.65, "Si74–O78": 4.38}, "stiff_vibrations_per_cm": [1659, 3108, 3410, 3569, 3762], "bonded_neighbours_Å": {"Si74": "F100 1.58, O77 1.61, O101 1.61, O63 1.62", "O78": "H105 1.00, Si71 1.62", "O101": "H103 0.98, Si74 1.61", "H102": "O104 0.98", "O104": "H106 0.97, H102 0.98", "H105": "O78 1.00"}, "bader_charges_e": {"Si74": 3.26, "O78": -1.51, "O101": -1.49, "H102": 0.67, "O104": -1.3, "H105": 0.7}, "gap_eV": {"r²SCAN+rVV10": 6.42, "HSE06-D3(BJ)": 7.53}, "dipole_e_Å": -0.21}, {"state": "the surface after the step", "is": "a minimum", "lengths_Å": {"Si74–O101": 1.62, "O78–H105": 0.98, "Si74–O78": 3.64}, "stiff_vibrations_per_cm": [3314, 3457], "bonded_neighbours_Å": {"Si74": "F100 1.57, O77 1.60, O101 1.62, O63 1.62", "O78": "H105 0.98, Si71 1.63", "O101": "H103 0.99, Si74 1.62", "H105": "O78 0.98"}, "bader_charges_e": {"Si74": 3.26, "O78": -1.51, "O101": -1.51, "H105": 0.71}, "gap_eV": {"r²SCAN+rVV10": 6.38, "HSE06-D3(BJ)": 7.48}, "band_edges_from_the_vacuum_eV": {"r²SCAN+rVV10": {"highest_filled": -8.05, "lowest_empty": -1.68}, "HSE06-D3(BJ)": {"highest_filled": -9.02, "lowest_empty": -1.54}}, "dipole_e_Å": -0.31}, {"state": "the leaving gas", "is": "a molecule of H₂O", "lengths_Å": {"O104–H102": 0.96}, "stiff_vibrations_per_cm": [1630, 3781, 3885], "bonded_neighbours_Å": {"H102": "O104 0.96", "O104": "H106 0.96, H102 0.96"}, "bader_charges_e": {"H102": 0.62, "O104": -1.24}, "homo_lumo_gap_eV": {"r²SCAN+rVV10": 7.2, "HSE06-D3(BJ)": 7.95}}]}, "structures": {"about": "Positions in Å of the reacting groups and the atoms that hold them, with the vacuum along +z. The minima and saddles are r²SCAN+rVV10's. The slab is periodic in its plane, so two bonded atoms may be printed a cell apart.", "the path's start": "O63 7.21 2.80 13.49; Si71 10.19 0.64 14.42; Si74 7.31 2.05 14.96; O77 6.24 0.80 15.01; O78 8.65 0.87 14.80; H91 8.16 -1.10 15.01; F100 6.17 3.04 15.66; O101 8.42 2.95 15.99; H102 9.42 2.89 16.33; H103 8.12 3.90 16.07; O104 10.70 3.04 16.91; H105 11.16 2.22 16.62; H106 11.18 3.80 16.53", "saddle 1": "O63 7.09 2.85 13.42; Si71 10.20 0.56 14.42; Si74 6.99 2.25 14.93; O77 6.15 0.87 15.01; O78 8.69 0.74 14.83; H91 8.12 -0.79 15.04; F100 5.80 3.24 15.48; O101 8.11 2.91 15.99; H102 9.38 2.89 16.31; H103 7.87 3.87 16.09; O104 10.43 2.97 16.67; H105 10.90 2.12 16.36; H106 10.90 3.76 16.32", "saddle 2": "O63 6.72 3.07 13.21; Si71 10.58 0.30 14.57; Si74 6.39 2.52 14.69; O77 6.28 0.95 14.79; O78 9.31 0.29 15.55; H91 8.57 -0.43 15.37; F100 5.05 3.21 15.15; O101 7.52 3.14 15.73; H102 8.71 2.93 16.08; H103 7.47 4.16 15.76; O104 9.78 2.91 16.52; H105 10.14 2.01 16.35; H106 10.39 3.59 16.17", "the path's end": "O63 6.72 3.10 13.23; Si71 10.72 0.32 14.56; Si74 5.91 2.49 14.48; O77 6.30 0.95 14.76; O78 9.47 0.20 15.59; H91 8.24 -0.89 15.26; F100 4.37 2.55 14.15; O101 6.24 3.33 15.82; H102 7.91 2.72 16.50; H103 6.70 4.19 15.68; O104 8.85 2.54 16.64; H105 9.21 1.05 16.03; H106 9.30 3.26 16.17"}, "notes_on_the_results": {"doubts": ["The search met a form of the surface 0.20 eV below the one that it began from, and energies count from the lower. A state that doesn't share that form may be too high by about as much.", "The path's start lies 0.65 eV above the adsorbed complex. No path up to it was converged, so a higher saddle may lie there.", "By intermediate 1, O90–H91 parted too. The equation doesn't show that, and the energies include it."]}, "run_times": ["search for the lowest product with the learned potential PET-MAD and D3(BJ), 2 runs (103 to 106 atoms): 729 to 1,000 s each on 16 vCPUs (AMD EPYC).", "search for the step's paths with the learned potential PET-MAD and D3(BJ) (106 atoms): 13,319 s on 16 vCPUs (AMD EPYC).", "starts for a second search with the learned potential PET-MAD and D3(BJ) (106 atoms): 541 s on 8 vCPUs (Intel Xeon).", "searches for saddles and their ends with a learned potential, and not DFT (106 atoms): 241 s on one shared H100.", "single points on a second search's paths with the learned potential PET-MAD and D3(BJ) (106 atoms): 371 s on 4 vCPUs (AMD EPYC).", "first guesses at the step's saddles with the learned potential PET-MAD and D3(BJ) (103 atoms): 431 s on 16 vCPUs (AMD EPYC).", "relaxations with a learned potential, and not DFT (103 atoms): 75 s on one shared H100.", "checks of the proposed structures with the learned potential PET-MAD and D3(BJ) (103 atoms): 26 s on 8 vCPUs (Intel Xeon).", "search for adsorbed complexes with the learned potential PET-MAD and D3(BJ), 2 runs (106 atoms): 919 to 1,423 s each on 16 vCPUs (AMD EPYC, Intel Xeon).", "single points of a molecule or a capped cluster in HSE06-D3(BJ), ωB97M-V, r²SCAN+rVV10, in a triple-zeta basis, in PySCF, 8 runs (3 to 21 atoms): 8 to 149 s each on 8 vCPUs (AMD EPYC).", "CCSD(T) of a molecule or a capped cluster in a triple-zeta basis, with MP2 in a quadruple-zeta one, in PySCF, 6 runs (15 to 21 atoms): 349 to 2,317 s each on 16 vCPUs (AMD EPYC).", "CCSD(T) of a molecule or a capped cluster in a triple-zeta basis, with MP2 in a quadruple-zeta one, in PySCF, 2 runs (3 atoms): 6 to 7 s each on 8 vCPUs (AMD EPYC)."]}